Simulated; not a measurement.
{"formula": "Bi2Si2O7", "space_group": "C2/m", "property": "point defect", "of": {"defect": "Cl on O's site", "site": ["O", "2c", 0, 0, 0.5]}, "method": {"name": "r²SCAN supercell at one k-point, searched from several starting structures in PBEsol, corrected for its size, and set against HSE06's band edges", "program": "VASP 6.6.1, with our DFT code for the band edges and the permittivity, and pydefect 0.10.1 for the correction"}, "notes": ["Charges from +1 to −1 were calculated, in a supercell of 88 atoms whose images lie 10.8 Å apart. There, at one mean-value k-point, away from Γ, VASP relaxed eleven defect structures with PBEsol, and then, with r²SCAN, the best at each charge that the defect held. A relaxation stops, often at its first step in the second functional, once it is predicted to gain under 4 meV more in the first or 8 meV in the second, and that gain is counted. One that runs out of steps may have up to 50 meV left. The size correction (after Kumagai and Oba) uses a static permittivity of 11 to 26 by axis. Of two sites it is on the one that is lowest at a charge of +1, by 0.62 eV in PBEsol. Its other charges were started only there, and on another site its levels may differ.", "The band edges are HSE06's, by our DFT code, 3.5 eV apart. Aligned by the mean electrostatic potential, HSE06's valence-band top lies 0.52 eV below r²SCAN's, and its conduction-band bottom 0.23 eV above r²SCAN's, whose gap is 2.73 eV with the supercell's settings. These values leave out spin–orbit coupling, which narrows the ground state's gap by 0.46 eV. Unless it is said below, a deep level stays put while those edges move, so its depth changes by that edge's shift.", "Only the nearest neighbours are listed, so longer bonds may be left out.", "The remaining notes are on the crystal's structure and ground state.", "With spin–orbit coupling a gap in r²SCAN is usually too narrow, so it needn't be nearer the real one than the gap without."], "caution": "Some of these results are doubtful; see the notes after them.", "values": {"stable_charges": null, "transition_levels": null, "formation_energy_with_fermi_level_at_valence_band_top_eV": null, "formation_energy_with_fermi_level_in_mid_gap_eV": null}, "structure": {"cell": {"a": 7.093, "b": 9.271, "c": 4.714, "beta": 99.98}, "sites": [["Bi", "4g", 0, 0.306, 0], ["Si", "4i", 0.2185, 0, 0.4285], ["O", "2c", 0, 0, 0.5], ["O", "4i", 0.3692, 0, 0.7355], ["O", "8j", 0.2503, 0.1455, 0.251]], "relaxed_in": "r²SCAN", "starting_structure": "a calculated one, made by putting other elements into a structure from the Materials Project or the Crystallography Open Database and relaxing it with the learned potential PET-OMat"}, "ground_state": {"method": "r²SCAN", "program": "our DFT code", "energy_above_hull_meV_per_atom": 53, "magnetic_order": "none"}, "notes_on_the_results": {"notes": ["The defect's levels aren't settled, since at a charge of −1 the whole cell rearranged. Started from the same rearrangement, the perfect supercell gains nothing that matters in PBEsol, so the rearrangement is the defect's own, and reaches too far for this cell.", "The study goes on without counting those runs of the defect, so none of the numbers below is settled. That leaves no calculated state at a charge of −1, though one there may be stable. It may lie far lower, so any formation energy below may be far too high, and any charge beyond those that were calculated is a guess. As the Fermi level rises through the gap, the defect's charge goes from +1 to 0. (+1/0) lies 3.08 eV above the valence-band top and 0.40 eV below the conduction-band bottom: its electron traps itself on a single Bi (one with 6 O neighbours). That comes from the closed shell's own orbital, counted from the band edge, which avoids the self-interaction that spreads such a carrier. This level moves with that edge, so HSE06's shift is no part of its depth.", "At a charge of +1, it has 1 Si at 2.07 Å, where O had 2 Si at 1.64 Å (of which 1 Si is now 2.93 Å away), and one Si atom has moved 1.4 Å away from the defect's site. At a charge of 0 the defect has the trapped electron. 69% of its orbital is on one Bi, with 9% on one O nearby. The Bi's 6 bonds to O, of 2.26 to 2.46 Å, change by between −0.09 and +0.70 Å. The Bi moves 0.23 Å relative to those neighbours.", "Formation energy, not settled: 1.85 eV with the Fermi level in mid-gap (0.11 eV at the valence-band top and 3.19 eV at the conduction-band bottom), under the conditions of growth that favour the defect most, with chemical potentials, counted from the elements at 0 K, of −1.88 eV for Cl and −2.37 eV for O, in equilibrium with elemental Bi, solid SiO₂ from the Materials Project, solid Bi₄Si₃O₁₂ from the Materials Project and solid BiOCl from the Materials Project. These energies put the crystal 53 meV per atom above its competing phases of other formulas, so it is taken as level with them, which narrows the chemical potentials' range or fixes them.", "At a charge of 0 the defect can capture a hole from the valence-band top, which frees 3.08 eV. Its luminescence isn't settled, since its levels aren't, so these numbers are only for information. The atoms then move, by 8.0 amu^½ Å in mass-weighted distance, and give 1.68 eV to phonons, so the emission peaks at 1.40 eV. Of that relaxation, 0.29 eV is the correction for the cell's size, mostly for the ions' polarisation beyond it. The motion and its forces are only those within the cell. By the forces that set off that motion, the phonons' mean energy is 40 meV, and so the Huang–Rhys factor is 42. That makes the band 0.61 eV wide at half its height in the cold, and 0.76 eV at 300 K. The two states' parabolas cross 0.29 eV up, which is the classical barrier to capture without light. Any error in HSE06's gap passes into these energies.", "At a charge of −1 at least one starting structure didn't settle, or rearranged the whole cell, and is left out. It didn't settle on every site, so a lower one may have been missed.", "These further numbers aren't settled. A state at a charge of −1 isn't counted, since the whole cell rearranged. If it is counted, then by r²SCAN's own states, at +1 and −1, without the trapped one, (+1/−1) lies 0.66 eV below the conduction-band bottom.", "The remaining notes are on the crystal's structure and ground state.", "Without spin–orbit coupling, a wide gap in r²SCAN of an oxide of Bi is typically within about 10% of the measured edge of absorption."], "on_the_method": {"known_error": "Twenty donors' levels were 0.15 eV from measured ones on average, but the seven deeper than 0.1 eV were 0.4 off and the worst 1.4; formation energies were 0.5 eV off for Schottky and Frenkel pairs, nearly all in halides, and a like calculation of neutral oxygen vacancies was 0.8 eV off."}}, "run_times": {"this_property": ["Our DFT code, r²SCAN single point (11 atoms, 75 k-points): 6 s on 4 vCPUs (Intel Xeon 6975P-C).", "Our DFT code, HSE06 single point with band energies (11 atoms, 75 k-points, bands at 2 k-points): 27 s on 16 vCPUs (AMD EPYC).", "Our DFT code, r²SCAN single point with band energies (11 atoms, 128 k-points, bands at 4 k-points): 7 s on 4 vCPUs (Intel Xeon 6975P-C).", "Our DFT code, r²SCAN DFPT Γ-point phonons, permittivity and Born charges with their ground state (11 atoms, 96 k-points, further k-points of its own for the field's response): 25 s on 16 vCPUs (AMD EPYC).", "pydefect, finite-size charge corrections, 17 runs: 2 to 5 s each on 4 vCPUs (AMD EPYC), summing to 41 s.", "Its runs, timed or not, include those on the perfect crystal, and any on an element, but not those behind its hull of competing phases."]}}